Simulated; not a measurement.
{"formula": "Cd2GeSiAs4", "space_group": "I-4", "property": "point defect", "of": {"defect": "Li on Cd's site", "site": ["Cd", "2c", 0, 0.5, 0.25]}, "method": {"name": "HSE06 supercell at one k-point, with the atoms held where r²SCAN+rVV10 left them after a search in PBEsol, and corrected for its size", "program": "VASP 6.6.1, with our DFT code for the band gap and the permittivities, and pydefect 0.10.1 for the correction", "known_error": "Only two deep acceptors' levels were checked, which were 0.06 and 0.13 eV deeper than measured."}, "notes": ["Only the nearest neighbours are listed, so longer bonds may be left out.", "A shallow level's depth isn't the hybrid's own, since the model takes its mass and permittivity from the study in r²SCAN."], "caution": "Some of these results are doubtful; see the notes after them.", "values": {"host_band_gap_eV": 1.01, "stable_charges": [0, -1], "transition_levels": [{"charges": "0/-1", "above_valence_band_eV": 0.02, "below_conduction_band_eV": 0.99, "kind": "shallow acceptor"}]}, "structure": {"cell": {"a": 5.927, "c": 11.061}, "sites": [["Cd", "2a", 0, 0, 0], ["Cd", "2c", 0, 0.5, 0.25], ["Ge", "2b", 0, 0, 0.5], ["Si", "2d", 0, 0.5, 0.75], ["As", "8g", 0.2158, 0.2557, 0.6278]], "relaxed_in": "r²SCAN+rVV10", "starting_structure": "a calculated one from the Open Quantum Materials Database"}, "ground_state": {"method": "r²SCAN+rVV10", "program": "our DFT code", "energy_above_hull_meV_per_atom": 0, "magnetic_order": "none"}, "notes_on_the_results": {"notes": ["Charges from +1 to −1 were calculated, in a supercell of 48 atoms whose images lie 10.9 Å apart. There, at one mean-value k-point, away from Γ, VASP relaxed nine defect structures with PBEsol, and then, with r²SCAN+rVV10, the best at each charge that the defect held. A relaxation stops, often at its first step in the second functional, once it is predicted to gain under 4 meV more in the first or 8 meV in the second, and that gain is counted. One that runs out of steps may have up to 50 meV left. The size correction (after Kumagai and Oba) uses a static permittivity of 14.9 to 15.0 by axis. Of two sites it is on the one that is lowest at a charge of −1, by 0.05 eV in PBEsol. Its other charges were started only there, and on another site its levels may differ.", "VASP then ran HSE06 on two of the defect's structures and on the perfect cell, with the atoms held. Those are the states that were stable in r²SCAN or might become so, and the hybrid hasn't tested any other charge. The valence-band top is the perfect cell's highest level, moved by r²SCAN's step from its k-point to the true top, and the gap of 1.0 eV is HSE06's by our DFT code.", "As the Fermi level rises through the gap, the defect's charge goes from 0 to −1. (0/−1) is shallow: no deeper state of its hole was found, and a hydrogen-like model with a calculated band mass of 0.27 free-electron masses binds it by roughly 0.016 eV. No positive state was found to be stable in the gap.", "Counting from the valence-band top, the study from r²SCAN+rVV10's energies, in the same gap, has (0/−1) shallow, about 0.016 eV from the valence-band top by a hydrogen-like model.", "At a charge of −1, it has 4 As at 2.51 Å, where Cd had 4 As at 2.64 Å.", "In HSE06 some of the charge is in a band at a charge of 0, so that state is left out.", "These further numbers aren't settled. A state at a charge of 0 isn't counted, since some of the charge is in a band. If it is counted, then by HSE06's own states, at 0 and −1, (0/−1) lies 0.13 eV inside the valence band. The energy of so spread a hole depends on the cell. At its one k-point, the perfect crystal's highest filled level lies 0.40 eV below the valence-band top, and the hole gains up to 0.11 eV by exchange with itself.", "The remaining notes are on the crystal's structure and ground state.", "At its size, the gap in r²SCAN+rVV10 is typically 20 to 40% too narrow, by our tests, and can be under half the real one."]}, "run_times": {"this_property": ["Our DFT code, r²SCAN single point, 2 runs (8 atoms): 8 s (4×4×4 k-mesh) and 16 s (200 k-points) on 4 vCPUs (AMD EPYC).", "Our DFT code, r²SCAN single point with band energies, 3 runs (8 atoms): from 13 s (128 k-points, bands at 3 k-points) to 30 s (128 k-points, bands at 97 k-points) on 4 vCPUs (AMD EPYC), summing to 56 s.", "Our DFT code, HSE06 single point with band energies (8 atoms, 75 k-points, bands at 2 k-points): 71 s on 16 vCPUs (AMD EPYC).", "Our DFT code, r²SCAN DFPT Γ-point phonons, permittivity and Born charges with their ground state (8 atoms, 200 k-points, further k-points of its own for the field's response): 2.4 min on 16 vCPUs (AMD EPYC).", "pydefect, finite-size charge corrections, 9 runs: 2 to 3 s each on 4 vCPUs (AMD EPYC), summing to 20 s.", "Its runs, timed or not, include those on the perfect crystal, and the semilocal search for the defect's structures."]}}